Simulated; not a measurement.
{"formula": "PdSe", "space_group": "P4_2/m", "property": "surface energy and work function", "of": {"face": "(1 0 0)", "terminations": ["Pd, with 2 Se at 0.45 Å beneath it as cut", "2 Se, with Pd at 1.09 Å beneath it as cut"]}, "method": {"name": "r²SCAN on a slab", "program": "dft", "known_error": "In our r²SCAN tests, work functions were 0.2 eV too low on average and up to 0.7 (37 faces of 16 crystals), and five elements' mean surface energies within 21% of measurement; compounds' are untested."}, "notes": ["The surface stress is rough: in our test on one face of a metal, it went from 0.8 to 1.9 N/m with the mesh and the thickness.", "The cut breaks 12.7 Pd–Se (2.47 to 2.48 Å) bonds per nm², for the two new faces together.", "The slab's two sides differ, so its energy and stress are their means, and any pair of numbers is in the order of the terminations.", "The slab is bare and stoichiometric. A learned potential (PET-OMat) chose its cut and starting positions, from which r²SCAN relaxed it, with its middle held. A reconstruction may have been missed, and no other thickness was tried."], "caution": "Some of these results are doubtful; see the notes after them.", "values": {"mean_surface_energy_J_per_m2": 0.84, "work_function_eV": [5.05, 5.89], "mean_tensile_surface_stress_averaged_over_directions_N_per_m": 0.2, "outer_atoms_move_out_from_slab_middle_A": [{"Pd": -1.08}, {"Se": 0.01}]}, "structure": {"cell": {"a": 6.789, "c": 6.96}, "sites": [["Pd", "2c", 0, 0.5, 0], ["Pd", "2e", 0, 0, 0.25], ["Pd", "4j", 0.4683, 0.2599, 0], ["Se", "8k", 0.1935, 0.3077, 0.229]], "relaxed_in": "r²SCAN", "starting_structure": "a calculated one from the Materials Project", "slab": {"atoms": 32, "thickness_A": 13.6, "surface_cell": {"a": 6.79, "b": 6.96, "gamma": 90.0}}}, "ground_state": {"method": "r²SCAN", "program": "dft", "energy_above_hull_meV_per_atom": 0, "magnetic_order": "none"}, "notes_on_the_results": {"notes": ["Relaxing forms new Pd–Se bonds of 2.47 Å in place of severed ones.", "It moves Pd atoms by up to 1.1 Å, so the values are of a face that has rearranged, and may no longer end as it was cut.", "Another cut of this face gives 0.8 J/m².", "The remaining notes are on the crystal's structure and ground state.", "The ground state's bands, in r²SCAN, touch or overlap only slightly, and that functional can close a real gap."]}, "run_times": {"this_property": ["The learned potential PET-OMat, first guess at the structure, which DFT may not use (16 atoms): 11 s on 4 vCPUs (AMD EPYC).", "The learned potential PET-OMat, screening and relaxations of candidate slabs, 4 runs (at most 112 atoms): from 65 s (1 face) to 8.6 min (13 faces) on 16 vCPUs, summing to 14 min.", "r²SCAN relaxation in a fixed cell, 5 runs (cell with vacuum): from 2.1 min (32 atoms, 36 k-points, 9 steps) to 6.4 min (64 atoms, 18 k-points, 8 steps) on 16 vCPUs (AMD EPYC), summing to 20 min.", "r²SCAN single point, 9 runs: from 51 s (16 atoms, 640 k-points) to 3.6 min (64 atoms, 32 k-points, cell with vacuum) on 16 vCPUs (AMD EPYC), summing to 17 min.", "r²SCAN single point with band energies (64 atoms, 30 k-points, bands at 14 k-points, cell with vacuum): 2.7 min on 16 vCPUs (AMD EPYC).", "Together these used 14 vCPU-hours.", "These runs were for 5 cuts of its faces together."]}}